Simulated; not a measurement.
{"material": "TiNiGa on GaAs(110)", "family": "metallic compounds on III–V and II–VI semiconductors", "design": {"semiconductor": "GaAs", "face": "(110)", "contact": "TiNiGa"}, "name": "TiNiGa on GaAs(110)", "semiconductor": "GaAs", "semiconductor_face": "(110)", "contact": "TiNiGa", "contact_structure": "relaxed from COD 1522447", "contact_space_group": "P-62m", "spin": "collinear, started from parallel moments", "terminating_element": null, "segregated_element": null, "method": "Periodic cells of alternating semiconductor and contact, each with two interfaces and its own orientation of the contact, which takes the strain. The learned potential PET-MAD chose each cell's endings and arrangement. Our DFT code then relaxed all but the semiconductor's middle in r²SCAN (PAW, 480 eV). A barrier joins r²SCAN's Fermi level to the bulk's HSE06 band edges through the electrostatic potential in that middle, with spin–orbit coupling in the valence edge. It and the interface energy are means of the cell's two interfaces. The interface energy is against the bulk semiconductor and the strained contact, whose strain energy is r²SCAN's, at the chemical potentials given, which are in the middle of any range that is left free, and against the pure element for any added atoms. What any stress in that crystal adds to their difference is taken out. The comparison with measurements doesn't test that strain energy. The interface energy with no reservoir has each cell at the potentials that favour it least, of those that the two crystals allow. A relaxation has settled once its forces are under 0.12 eV/Å and the next step promises under 0.03 eV, or once they are under 0.35 eV/Å and two steps have gained under 0.03 eV.", "check_against_measurements": {"summary": "This method failed its comparison with measurements on such contacts. Against 47 published barriers of cleanly laid contacts on III–V crystals, nearly all pure metals and two on an antimony-covered face, it was 0.30 eV off (root mean square), and 0.19 eV too low on average. The difference between two contacts on one crystal was 0.22 eV off, which is worse than the 0.17 eV of predicting none, though the difference between two semiconductors under one metal did beat that. These compounds, the ordered alloys and interface energies are unchecked. So these values are this method's, and aren't known to be a real contact's.", "properties": {}}, "notes": ["arsenic's chemical potential is against its layers as r²SCAN relaxed them, which lie much further apart than in grey arsenic", "every interface is clean and at 0 K; the search lets the outer 3 to 4 Å of each crystal mix, which for a reactive metal can take up most or all of the contact, as that may be only 11 Å thick", "the search is short and can miss the lowest arrangement, and the barriers have no image lowering or band bending", "the k-mesh is shifted to leave out the zone's centre, so states at a band's very edge aren't sampled; a negative barrier means that the Fermi level lies in the band, and its size is rough", "VASP supplied the band edges' small steps from the k-mesh to the true extrema, and the spin–orbit shift"], "caution": "Some of these results are doubtful; see the notes after them.", "electron_barrier_eV": 0.48, "hole_barrier_eV": 0.74, "hse06_band_gap_eV": 1.23, "interface_energy_J_per_m2": 0.82, "interface_energy_with_no_reservoir_J_per_m2": 1.61, "values_are": "means over the cells", "cells_without_a_result": 0, "barrier_standard_error_eV": 0.1, "barrier_standard_error_is": "from the 0.14 eV by which such a contact's cells usually scatter", "chemical_potentials_against_the_elements_eV": {"Ga": -0.45, "As": -0.45, "Ti": -0.65, "Ni": -0.65}, "cells": [{"contact_face": "(10-10)", "contact_strains_percent": [6.7, 2.3], "area_angstrom2": 68.2, "formula": "As41Ga54Ni19Ti24", "electron_barrier_eV": 0.47, "hole_barrier_eV": 0.75, "interface_energy_J_per_m2": 0.77, "rough_electron_barriers_at_the_semiconductors_upper_and_lower_faces_from_the_field_in_its_middle_eV": [0.65, 0.29], "k_mesh": [4, 4, 1], "largest_force_eV_per_angstrom": 0.07, "relaxation_settled": true, "thickest_mixed_layer_angstrom": 1.9, "contact_atoms": 61, "contact_atoms_over_3.6_angstrom_from_the_semiconductors": 34, "structure_from_the_learned_potential": {"lattice_angstrom": [[4.01, 5.671, 0.0], [-8.019, 5.671, 0.0], [-5.158, -0.054, 38.284]], "species": ["Ga", "Ga", "Ga", "Ni", "Ni", "Ni", "Ti", "Ti", "Ti", "Ti", "Ti", "Ti", "As", "Ni", "As", "Ni", "Ga", "As", "As", "As", "As", "Ga", "Ga", "As", "Ga", "Ga", "Ga", "Ga", "As", "As", "As", "Ga", "As", "Ga", "As", "Ga", "As", "Ga", "As", "Ga", "As", "Ga", "As", "Ga", "As", "Ga", "As", "Ga", "As", "Ga", "As", "Ga", "As", "Ga", "As", "Ga", "As", "Ga", "As", "Ga", "As", "Ga", "As", "Ga", "As", "Ga", "As", "Ga", "As", "Ga", "As", "Ga", "As", "As", "As", "As", "Ga", "Ga", "Ga", "Ga", "Ga", "As", "As", "Ga", "As", "Ga", "As", "As", "Ti", "Ti", "As", "As", "Ti", "Ti", "Ti", "Ga", "Ti", "Ni", "Ni", "Ga", "Ga", "Ga", "Ti", "Ti", "Ti", "Ni", "Ni", "Ni", "Ga", "Ga", "Ga", "Ga", "Ga", "Ga", "Ni", "Ni", "Ni", "Ti", "Ti", "Ti", "Ti", "Ti", "Ti", "Ni", "Ni", "Ni", "Ga", "Ga", "Ga", "Ti", "Ti", "Ti", "Ni", "Ni", "Ni", "Ga", "Ga", "Ga"], "cartesian_positions_angstrom": [[-3.792, 10.949, -14.935], [1.634, 7.05, -14.702], [-0.984, 8.699, -14.705], [-3.611, 5.155, -14.675], [-0.674, 3.219, -14.439], [-6.554, 7.375, -14.393], [-3.827, 7.984, -14.108], [-1.024, 5.895, -14.093], [1.68, 4.32, -14.042], [-5.669, 5.17, -13.213], [-2.758, 3.38, -12.839], [-0.569, 1.306, -12.689], [-3.142, 6.057, -12.601], [0.808, 6.443, -12.458], [-4.15, 10.068, -12.423], [-1.568, 7.802, -12.401], [-5.978, 7.992, -12.192], [-0.156, 4.119, -12.189], [-4.613, 3.903, -11.311], [1.98, 7.135, -10.367], [-1.971, 7.153, -10.079], [-0.038, 5.658, -10.096], [-4.061, 11.272, -10.061], [-6.056, 7.076, -9.946], [-4.0, 5.75, -9.757], [-1.987, 2.796, -8.101], [-1.988, 8.492, -8.017], [-6.045, 8.543, -7.982], [-0.009, 4.26, -8.078], [-4.014, 9.904, -8.048], [-3.986, 4.204, -7.914], [-4.01, 5.671, -6.015], [-2.005, 7.088, -6.015], [0.0, 0.0, -6.015], [-6.015, 7.088, -6.015], [0.0, 5.671, -6.015], [-2.005, 1.418, -6.015], [-2.005, 8.506, -4.01], [-4.01, 4.253, -4.01], [2.005, 2.835, -4.01], [-4.01, 9.924, -4.01], [-2.005, 2.835, -4.01], [0.0, 4.253, -4.01], [-4.01, 5.671, -2.005], [-2.005, 7.088, -2.005], [0.0, 0.0, -2.005], [-6.015, 7.088, -2.005], [0.0, 5.671, -2.005], [-2.005, 1.418, -2.005], [-2.005, 8.506, 0.0], [-4.01, 4.253, 0.0], [2.005, 2.835, 0.0], [-4.01, 9.924, 0.0], [-2.005, 2.835, 0.0], [0.0, 4.253, 0.0], [-4.01, 5.671, 2.005], [-2.005, 7.088, 2.005], [0.0, 0.0, 2.005], [-6.015, 7.088, 2.005], [0.0, 5.671, 2.005], [-2.005, 1.418, 2.005], [-2.005, 8.506, 4.01], [-4.01, 4.253, 4.01], [2.005, 2.835, 4.01], [-4.01, 9.924, 4.01], [-2.005, 2.835, 4.01], [0.0, 4.253, 4.01], [-4.01, 5.671, 6.015], [-2.005, 7.088, 6.015], [0.0, 0.0, 6.015], [-6.015, 7.088, 6.015], [0.0, 5.671, 6.015], [-2.005, 1.418, 6.015], [-4.016, 9.868, 7.997], [-0.009, 4.259, 8.059], [-3.985, 4.301, 8.049], [-1.955, 8.568, 7.928], [-2.014, 2.844, 8.021], [-6.037, 8.487, 8.05], [-4.046, 11.412, 9.868], [-0.05, 5.813, 9.97], [-2.059, 7.227, 9.901], [2.035, 7.168, 10.064], [-3.988, 5.541, 10.239], [-6.064, 7.124, 10.141], [-1.728, 8.949, 11.756], [-0.863, 4.512, 12.05], [-4.539, 10.809, 12.402], [-5.936, 6.002, 12.38], [-1.082, 2.059, 12.582], [-3.528, 7.028, 12.605], [0.405, 7.517, 12.655], [-3.343, 4.474, 12.944], [1.192, 5.213, 13.841], [-4.157, 8.936, 14.096], [1.303, 2.45, 14.148], [-1.551, 6.809, 14.184], [-1.107, 4.163, 14.408], [-4.347, 6.269, 14.637], [-1.567, 9.837, 14.809], [-4.069, 11.74, 14.814], [-2.798, 2.377, 14.938], [-0.507, 2.744, 16.367], [-5.848, 6.553, 16.5], [-3.105, 4.74, 16.292], [2.009, 6.146, 16.229], [-3.506, 10.019, 16.358], [-0.768, 8.02, 16.326], [-0.353, 5.548, 16.289], [2.134, 3.728, 16.317], [-3.191, 7.573, 16.349], [1.181, 7.859, 17.803], [3.763, 6.06, 17.897], [-1.544, 9.776, 17.788], [-1.353, 4.245, 18.193], [1.147, 2.486, 18.24], [-4.057, 6.126, 18.169], [1.158, 5.078, 18.619], [-4.229, 8.906, 18.59], [-1.492, 6.954, 18.526], [-0.863, 2.274, 19.813], [-6.185, 6.028, 19.695], [-3.524, 4.12, 19.658], [0.611, 7.109, 20.089], [3.237, 5.222, 20.138], [-2.12, 9.035, 20.047], [-0.892, 5.061, 20.48], [1.811, 3.152, 20.536], [-3.536, 6.979, 20.373], [1.507, 5.65, 21.997], [-3.788, 9.351, 21.973], [-1.186, 7.507, 21.841], [-0.076, 3.366, 22.067], [-5.328, 7.028, 21.965], [-2.844, 5.317, 21.931], [-2.558, 2.844, 22.0], [0.257, 0.903, 21.963], [-5.146, 4.593, 21.95]]}, "structure_relaxed_in_r2scan": {"lattice_angstrom": [[4.01, 5.671, 0.0], [-8.019, 5.671, 0.0], [-5.164, 0.005, 38.275]], "species": ["Ga", "Ga", "Ga", "Ni", "Ni", "Ni", "Ti", "Ti", "Ti", "Ti", "Ti", "Ti", "As", "Ni", "As", "Ni", "Ga", "As", "As", "As", "As", "Ga", "Ga", "As", "Ga", "Ga", "Ga", "Ga", "As", "As", "As", "Ga", "As", "Ga", "As", "Ga", "As", "Ga", "As", "Ga", "As", "Ga", "As", "Ga", "As", "Ga", "As", "Ga", "As", "Ga", "As", "Ga", "As", "Ga", "As", "Ga", "As", "Ga", "As", "Ga", "As", "Ga", "As", "Ga", "As", "Ga", "As", "Ga", "As", "Ga", "As", "Ga", "As", "As", "As", "As", "Ga", "Ga", "Ga", "Ga", "Ga", "As", "As", "Ga", "As", "Ga", "As", "As", "Ti", "Ti", "As", "As", "Ti", "Ti", "Ti", "Ga", "Ti", "Ni", "Ni", "Ga", "Ga", "Ga", "Ti", "Ti", "Ti", "Ni", "Ni", "Ni", "Ga", "Ga", "Ga", "Ga", "Ga", "Ga", "Ni", "Ni", "Ni", "Ti", "Ti", "Ti", "Ti", "Ti", "Ti", "Ni", "Ni", "Ni", "Ga", "Ga", "Ga", "Ti", "Ti", "Ti", "Ni", "Ni", "Ni", "Ga", "Ga", "Ga"], "cartesian_positions_angstrom": [[-3.781, 10.854, -14.965], [1.544, 7.032, -14.638], [-0.955, 8.61, -14.672], [-3.653, 5.09, -14.648], [-0.684, 3.169, -14.426], [-6.57, 7.316, -14.386], [-3.85, 7.886, -14.079], [-1.066, 5.821, -14.053], [1.68, 4.265, -14.036], [-5.69, 5.085, -13.269], [-2.613, 3.324, -12.681], [-0.577, 1.201, -12.778], [-3.196, 5.926, -12.541], [0.705, 6.453, -12.409], [-4.165, 9.993, -12.414], [-1.697, 7.777, -12.38], [-6.037, 7.973, -12.165], [-0.127, 4.09, -12.156], [-4.644, 3.85, -11.312], [1.989, 7.178, -10.386], [-1.977, 7.169, -10.051], [-0.024, 5.693, -10.076], [-4.068, 11.3, -10.077], [-6.053, 7.068, -9.918], [-4.007, 5.738, -9.789], [-1.972, 2.784, -8.113], [-1.967, 8.517, -8.008], [-6.029, 8.546, -7.979], [0.001, 4.27, -8.062], [-4.009, 9.919, -8.043], [-3.955, 4.218, -7.906], [-4.01, 5.671, -6.015], [-2.005, 7.088, -6.015], [0.0, 0.0, -6.015], [-6.015, 7.088, -6.015], [0.0, 5.671, -6.015], [-2.005, 1.418, -6.015], [-2.005, 8.506, -4.01], [-4.01, 4.253, -4.01], [2.005, 2.835, -4.01], [-4.01, 9.924, -4.01], [-2.005, 2.835, -4.01], [0.0, 4.253, -4.01], [-4.01, 5.671, -2.005], [-2.005, 7.088, -2.005], [0.0, 0.0, -2.005], [-6.015, 7.088, -2.005], [0.0, 5.671, -2.005], [-2.005, 1.418, -2.005], [-2.005, 8.506, 0.0], [-4.01, 4.253, 0.0], [2.005, 2.835, 0.0], [-4.01, 9.924, 0.0], [-2.005, 2.835, 0.0], [0.0, 4.253, 0.0], [-4.01, 5.671, 2.005], [-2.005, 7.088, 2.005], [0.0, 0.0, 2.005], [-6.015, 7.088, 2.005], [0.0, 5.671, 2.005], [-2.005, 1.418, 2.005], [-2.005, 8.506, 4.01], [-4.01, 4.253, 4.01], [2.005, 2.835, 4.01], [-4.01, 9.924, 4.01], [-2.005, 2.835, 4.01], [0.0, 4.253, 4.01], [-4.01, 5.671, 6.015], [-2.005, 7.088, 6.015], [0.0, 0.0, 6.015], [-6.015, 7.088, 6.015], [0.0, 5.671, 6.015], [-2.005, 1.418, 6.015], [-4.0, 9.849, 7.973], [0.004, 4.254, 8.043], [-3.972, 4.306, 8.042], [-1.935, 8.562, 7.923], [-2.006, 2.841, 8.026], [-6.028, 8.478, 8.038], [-3.988, 11.436, 9.796], [-0.004, 5.787, 9.985], [-2.005, 7.208, 9.888], [2.08, 7.146, 10.063], [-3.947, 5.541, 10.23], [-6.016, 7.122, 10.122], [-1.783, 8.951, 11.714], [-0.914, 4.492, 12.015], [-4.56, 10.869, 12.473], [-5.881, 5.912, 12.345], [-1.126, 2.076, 12.648], [-3.55, 7.055, 12.6], [0.383, 7.496, 12.675], [-3.368, 4.484, 12.873], [1.169, 5.241, 13.882], [-4.155, 8.945, 14.1], [1.297, 2.432, 14.196], [-1.593, 6.764, 14.162], [-1.093, 4.163, 14.39], [-4.411, 6.322, 14.614], [-1.562, 9.866, 14.813], [-4.117, 11.706, 14.906], [-2.835, 2.426, 14.918], [-0.544, 2.743, 16.346], [-5.83, 6.598, 16.533], [-3.133, 4.762, 16.235], [1.902, 6.226, 16.253], [-3.45, 9.974, 16.376], [-0.776, 8.038, 16.311], [-0.422, 5.55, 16.314], [2.128, 3.797, 16.317], [-3.186, 7.536, 16.343], [1.14, 7.94, 17.838], [3.75, 6.065, 17.87], [-1.5, 9.787, 17.816], [-1.339, 4.25, 18.231], [1.042, 2.585, 18.235], [-3.958, 6.092, 18.192], [1.159, 5.14, 18.623], [-4.246, 8.886, 18.568], [-1.502, 6.993, 18.558], [-0.878, 2.26, 19.826], [-6.175, 6.074, 19.656], [-3.528, 4.162, 19.718], [0.568, 7.151, 20.105], [3.332, 5.169, 20.103], [-2.184, 9.081, 20.052], [-0.9, 5.067, 20.505], [1.808, 3.166, 20.515], [-3.547, 7.003, 20.386], [1.542, 5.684, 21.986], [-3.815, 9.342, 22.028], [-1.222, 7.532, 21.892], [-0.059, 3.325, 22.08], [-5.344, 7.033, 21.963], [-2.888, 5.362, 21.992], [-2.561, 2.86, 22.024], [0.258, 0.855, 21.965], [-5.195, 4.61, 21.958]]}}, {"contact_face": "(10-10)", "contact_strains_percent": [6.7, 2.3], "area_angstrom2": 68.2, "formula": "As39Ga61Ni24Ti28", "electron_barrier_eV": 0.5, "hole_barrier_eV": 0.73, "interface_energy_J_per_m2": 0.86, "k_mesh": [4, 4, 1], "largest_force_eV_per_angstrom": 0.055, "relaxation_settled": true, "thickest_mixed_layer_angstrom": 1.0, "contact_atoms": 76, "contact_atoms_over_3.6_angstrom_from_the_semiconductors": 53, "structure_from_the_learned_potential": {"lattice_angstrom": [[4.01, 5.671, 0.0], [-8.019, 5.671, 0.0], [4.612, 1.034, 41.305]], "species": ["Ti", "Ti", "Ti", "Ni", "Ni", "Ni", "Ga", "Ga", "Ga", "Ti", "Ga", "Ga", "Ga", "Ti", "Ti", "Ni", "Ni", "Ga", "Ga", "As", "As", "Ga", "Ti", "As", "As", "As", "Ga", "As", "Ga", "Ga", "Ga", "Ga", "Ga", "As", "As", "As", "Ga", "As", "Ga", "As", "Ga", "As", "Ga", "As", "Ga", "As", "Ga", "As", "Ga", "As", "Ga", "As", "Ga", "As", "Ga", "As", "Ga", "As", "Ga", "As", "Ga", "As", "Ga", "As", "Ga", "As", "Ga", "As", "Ga", "As", "Ga", "As", "Ga", "As", "Ga", "As", "Ga", "As", "As", "As", "As", "Ga", "Ga", "Ga", "Ga", "As", "Ga", "Ga", "As", "As", "As", "As", "As", "Ga", "Ni", "Ti", "Ti", "Ti", "Ti", "Ti", "Ti", "Ni", "Ni", "Ni", "Ga", "Ga", "Ga", "Ti", "Ti", "Ti", "Ga", "Ga", "Ga", "Ni", "Ni", "Ni", "Ga", "Ga", "Ga", "Ni", "Ni", "Ni", "Ti", "Ti", "Ti", "Ti", "Ti", "Ti", "Ni", "Ni", "Ni", "Ga", "Ga", "Ga", "Ti", "Ti", "Ti", "Ga", "Ga", "Ga", "Ni", "Ni", "Ni", "Ga", "Ga", "Ga", "Ni", "Ni", "Ni", "Ti", "Ti", "Ti"], "cartesian_positions_angstrom": [[-2.577, 3.545, -16.505], [0.08, 1.546, -16.397], [-5.238, 5.383, -16.218], [0.138, 4.179, -15.987], [-5.264, 8.114, -15.926], [-2.85, 6.357, -15.888], [1.405, 6.381, -15.649], [-3.781, 10.145, -15.556], [-1.184, 8.306, -15.481], [-0.994, 5.586, -14.304], [-0.968, 2.801, -14.272], [-6.343, 6.826, -14.121], [-3.578, 4.77, -14.156], [1.766, 4.063, -14.139], [-3.643, 7.811, -14.08], [3.318, 6.099, -14.054], [-2.064, 9.952, -13.76], [1.169, 6.782, -13.135], [-1.321, 7.727, -12.539], [-4.112, 10.118, -12.426], [0.074, 4.322, -12.044], [-5.925, 8.252, -11.999], [-2.232, 3.311, -11.96], [-4.494, 4.351, -11.911], [2.015, 7.177, -10.127], [-1.977, 7.079, -10.139], [-4.066, 11.301, -10.151], [-6.06, 7.081, -9.923], [0.055, 5.707, -9.933], [-4.013, 5.744, -9.9], [-2.009, 8.476, -8.069], [-1.983, 2.809, -8.022], [-6.017, 8.552, -7.96], [-4.003, 9.931, -8.084], [-4.004, 4.218, -8.002], [0.002, 4.249, -7.99], [-4.01, 5.671, -6.015], [-2.005, 7.088, -6.015], [0.0, 0.0, -6.015], [-6.015, 7.088, -6.015], [0.0, 5.671, -6.015], [-2.005, 1.418, -6.015], [-2.005, 8.506, -4.01], [-4.01, 4.253, -4.01], [2.005, 2.835, -4.01], [-4.01, 9.924, -4.01], [-2.005, 2.835, -4.01], [0.0, 4.253, -4.01], [-4.01, 5.671, -2.005], [-2.005, 7.088, -2.005], [0.0, 0.0, -2.005], [-6.015, 7.088, -2.005], [0.0, 5.671, -2.005], [-2.005, 1.418, -2.005], [-2.005, 8.506, 0.0], [-4.01, 4.253, 0.0], [2.005, 2.835, 0.0], [-4.01, 9.924, 0.0], [-2.005, 2.835, 0.0], [0.0, 4.253, 0.0], [-4.01, 5.671, 2.005], [-2.005, 7.088, 2.005], [0.0, 0.0, 2.005], [-6.015, 7.088, 2.005], [0.0, 5.671, 2.005], [-2.005, 1.418, 2.005], [-2.005, 8.506, 4.01], [-4.01, 4.253, 4.01], [2.005, 2.835, 4.01], [-4.01, 9.924, 4.01], [-2.005, 2.835, 4.01], [0.0, 4.253, 4.01], [-4.01, 5.671, 6.015], [-2.005, 7.088, 6.015], [0.0, 0.0, 6.015], [-6.015, 7.088, 6.015], [0.0, 5.671, 6.015], [-2.005, 1.418, 6.015], [-4.011, 4.186, 7.974], [0.039, 4.23, 8.031], [-4.042, 9.941, 8.024], [-2.032, 8.519, 7.986], [-6.012, 8.469, 8.044], [-1.973, 2.806, 8.076], [3.91, 5.82, 9.888], [-2.037, 6.95, 9.833], [0.067, 5.702, 9.971], [-4.113, 5.406, 10.043], [-6.049, 7.151, 10.208], [1.932, 7.333, 10.285], [-4.129, 10.16, 11.968], [-1.123, 8.381, 12.057], [-0.169, 4.382, 12.088], [-3.08, 6.435, 12.142], [-5.111, 7.956, 12.213], [-0.005, 1.702, 12.279], [-5.564, 5.273, 12.4], [-2.638, 3.314, 12.518], [1.944, 4.528, 13.652], [-0.535, 6.455, 13.735], [-3.216, 8.516, 13.77], [2.104, 7.071, 14.003], [-3.697, 11.218, 14.061], [-0.676, 9.205, 14.24], [-6.032, 7.368, 14.303], [-3.286, 5.506, 14.516], [-0.635, 3.468, 14.544], [-5.733, 4.999, 15.892], [-0.288, 1.186, 16.048], [-3.009, 3.027, 15.955], [-1.702, 7.773, 15.96], [-4.377, 9.76, 15.943], [1.075, 5.861, 15.942], [-4.162, 7.313, 15.918], [1.322, 3.399, 15.945], [-1.333, 5.322, 15.931], [-3.308, 5.541, 17.385], [-5.963, 7.394, 17.508], [-0.572, 3.6, 17.457], [-0.777, 9.185, 17.785], [-3.364, 10.987, 17.86], [1.956, 7.231, 17.827], [-3.32, 8.342, 18.188], [2.075, 4.548, 18.256], [-0.622, 6.423, 18.17], [-5.284, 5.488, 19.346], [0.033, 1.695, 19.376], [-2.636, 3.619, 19.266], [-2.755, 6.306, 19.668], [-5.392, 8.184, 19.76], [-0.042, 4.394, 19.712], [-1.294, 8.331, 20.035], [-3.92, 10.225, 20.151], [1.377, 6.47, 20.086], [-3.672, 7.756, 21.602], [1.657, 4.016, 21.606], [-0.999, 5.917, 21.517], [-3.614, 4.97, 21.565], [-6.365, 6.82, 21.61], [-1.028, 3.098, 21.585], [-1.966, 10.031, 21.602], [3.235, 6.306, 21.633], [0.58, 8.217, 21.543], [-1.244, 8.293, 23.127], [-3.897, 10.217, 23.046], [1.302, 6.514, 23.093], [-2.584, 6.182, 23.473], [-5.418, 8.188, 23.434], [-0.196, 4.489, 23.484], [-5.23, 5.488, 23.829], [-0.024, 1.722, 23.862], [-2.625, 3.613, 23.826]]}, "structure_relaxed_in_r2scan": {"lattice_angstrom": [[4.01, 5.671, 0.0], [-8.019, 5.671, 0.0], [4.63, 1.096, 41.286]], "species": ["Ti", "Ti", "Ti", "Ni", "Ni", "Ni", "Ga", "Ga", "Ga", "Ti", "Ga", "Ga", "Ga", "Ti", "Ti", "Ni", "Ni", "Ga", "Ga", "As", "As", "Ga", "Ti", "As", "As", "As", "Ga", "As", "Ga", "Ga", "Ga", "Ga", "Ga", "As", "As", "As", "Ga", "As", "Ga", "As", "Ga", "As", "Ga", "As", "Ga", "As", "Ga", "As", "Ga", "As", "Ga", "As", "Ga", "As", "Ga", "As", "Ga", "As", "Ga", "As", "Ga", "As", "Ga", "As", "Ga", "As", "Ga", "As", "Ga", "As", "Ga", "As", "Ga", "As", "Ga", "As", "Ga", "As", "As", "As", "As", "Ga", "Ga", "Ga", "Ga", "As", "Ga", "Ga", "As", "As", "As", "As", "As", "Ga", "Ni", "Ti", "Ti", "Ti", "Ti", "Ti", "Ti", "Ni", "Ni", "Ni", "Ga", "Ga", "Ga", "Ti", "Ti", "Ti", "Ga", "Ga", "Ga", "Ni", "Ni", "Ni", "Ga", "Ga", "Ga", "Ni", "Ni", "Ni", "Ti", "Ti", "Ti", "Ti", "Ti", "Ti", "Ni", "Ni", "Ni", "Ga", "Ga", "Ga", "Ti", "Ti", "Ti", "Ga", "Ga", "Ga", "Ni", "Ni", "Ni", "Ga", "Ga", "Ga", "Ni", "Ni", "Ni", "Ti", "Ti", "Ti"], "cartesian_positions_angstrom": [[-2.575, 3.5, -16.41], [0.092, 1.467, -16.407], [-5.263, 5.356, -16.154], [0.19, 4.084, -15.978], [-5.282, 8.058, -15.913], [-2.912, 6.337, -15.843], [1.457, 6.303, -15.639], [-3.822, 10.08, -15.568], [-1.221, 8.291, -15.463], [-0.988, 5.501, -14.336], [-0.926, 2.721, -14.275], [-6.356, 6.821, -14.064], [-3.62, 4.79, -14.103], [1.744, 3.999, -14.114], [-3.659, 7.77, -14.036], [3.342, 6.019, -14.016], [-2.097, 9.967, -13.743], [1.148, 6.691, -13.12], [-1.319, 7.686, -12.566], [-4.121, 10.083, -12.39], [0.055, 4.383, -11.981], [-6.004, 8.282, -11.951], [-2.218, 3.321, -12.109], [-4.488, 4.266, -11.845], [2.036, 7.242, -10.129], [-2.0, 7.103, -10.13], [-4.084, 11.318, -10.137], [-6.054, 7.066, -9.907], [0.073, 5.785, -9.924], [-4.006, 5.72, -9.909], [-2.015, 8.48, -8.07], [-1.967, 2.833, -8.023], [-6.02, 8.555, -7.966], [-4.007, 9.938, -8.065], [-4.004, 4.221, -7.989], [0.013, 4.285, -7.997], [-4.01, 5.671, -6.015], [-2.005, 7.088, -6.015], [0.0, 0.0, -6.015], [-6.015, 7.088, -6.015], [0.0, 5.671, -6.015], [-2.005, 1.418, -6.015], [-2.005, 8.506, -4.01], [-4.01, 4.253, -4.01], [2.005, 2.835, -4.01], [-4.01, 9.924, -4.01], [-2.005, 2.835, -4.01], [0.0, 4.253, -4.01], [-4.01, 5.671, -2.005], [-2.005, 7.088, -2.005], [0.0, 0.0, -2.005], [-6.015, 7.088, -2.005], [0.0, 5.671, -2.005], [-2.005, 1.418, -2.005], [-2.005, 8.506, 0.0], [-4.01, 4.253, 0.0], [2.005, 2.835, 0.0], [-4.01, 9.924, 0.0], [-2.005, 2.835, 0.0], [0.0, 4.253, 0.0], [-4.01, 5.671, 2.005], [-2.005, 7.088, 2.005], [0.0, 0.0, 2.005], [-6.015, 7.088, 2.005], [0.0, 5.671, 2.005], [-2.005, 1.418, 2.005], [-2.005, 8.506, 4.01], [-4.01, 4.253, 4.01], [2.005, 2.835, 4.01], [-4.01, 9.924, 4.01], [-2.005, 2.835, 4.01], [0.0, 4.253, 4.01], [-4.01, 5.671, 6.015], [-2.005, 7.088, 6.015], [0.0, 0.0, 6.015], [-6.015, 7.088, 6.015], [0.0, 5.671, 6.015], [-2.005, 1.418, 6.015], [-4.057, 4.134, 7.928], [0.034, 4.222, 8.012], [-4.05, 9.946, 8.022], [-2.067, 8.487, 8.003], [-6.017, 8.467, 8.05], [-1.992, 2.813, 8.068], [3.911, 5.853, 9.879], [-2.112, 6.786, 9.705], [0.053, 5.711, 9.961], [-4.17, 5.333, 10.013], [-6.035, 7.168, 10.191], [1.906, 7.357, 10.276], [-4.076, 10.202, 11.965], [-1.073, 8.443, 12.12], [-0.173, 4.423, 12.118], [-3.082, 6.604, 12.004], [-5.098, 8.015, 12.174], [0.016, 1.724, 12.274], [-5.525, 5.329, 12.43], [-2.593, 3.25, 12.506], [1.992, 4.6, 13.652], [-0.508, 6.514, 13.773], [-3.192, 8.529, 13.764], [2.111, 7.132, 14.038], [-3.629, 11.233, 14.073], [-0.602, 9.239, 14.259], [-5.996, 7.43, 14.279], [-3.233, 5.576, 14.468], [-0.615, 3.544, 14.573], [-5.682, 5.053, 15.85], [-0.27, 1.204, 16.017], [-3.0, 3.079, 15.974], [-1.691, 7.844, 15.985], [-4.325, 9.788, 15.943], [1.089, 5.892, 15.954], [-4.156, 7.347, 15.921], [1.366, 3.42, 15.934], [-1.334, 5.374, 15.958], [-3.313, 5.572, 17.406], [-5.961, 7.406, 17.513], [-0.547, 3.613, 17.461], [-0.818, 9.237, 17.834], [-3.328, 10.987, 17.871], [1.983, 7.234, 17.842], [-3.325, 8.351, 18.207], [2.089, 4.56, 18.22], [-0.612, 6.444, 18.19], [-5.283, 5.514, 19.376], [0.03, 1.691, 19.379], [-2.644, 3.61, 19.265], [-2.748, 6.323, 19.687], [-5.445, 8.227, 19.762], [0.024, 4.367, 19.71], [-1.294, 8.347, 20.056], [-3.943, 10.238, 20.158], [1.4, 6.455, 20.078], [-3.684, 7.767, 21.634], [1.66, 4.056, 21.661], [-0.969, 5.93, 21.515], [-3.592, 4.976, 21.568], [-6.384, 6.866, 21.627], [-0.989, 3.115, 21.596], [-1.974, 10.061, 21.6], [3.224, 6.325, 21.659], [0.619, 8.212, 21.536], [-1.215, 8.308, 23.113], [-3.893, 10.236, 23.066], [1.301, 6.53, 23.14], [-2.526, 6.178, 23.463], [-5.438, 8.241, 23.433], [-0.222, 4.544, 23.488], [-5.213, 5.512, 23.793], [-0.009, 1.74, 23.92], [-2.609, 3.62, 23.805]]}}], "notes_on_the_results": {"notes": ["in 1 of its 2 cells the two crystals have mixed, so the interface isn't abrupt: the barrier there is that of the mixed layer found, and not of the contact's own crystal and face, and the interface energy includes the heat of that reaction, as far as this thin cell and short search let it go", "the search could add or remove atoms at the chemical potentials given, as if from a reservoir, and the interface energy includes what that gained; had the two crystals been their only source, with pure elements left over, the same cells would give 1.61 J/m², or less if those elements reacted in turn", "the calculated gap is 0.2 to 0.4 eV narrower than the measured one", "the learned potential has no spin; in r²SCAN the moments were started parallel, and some may have turned over; no other start was tried, though another order may lie lower, and the real crystal may be antiferromagnetic or nonmagnetic"]}, "run_times": ["structure search with the learned potential PET-MAD, 2 runs (138 to 152 atoms): 682 to 938 s each on 16 vCPUs (AMD EPYC).", "r²SCAN relaxation in our DFT code, 2 runs (138 to 152 atoms): 675 to 830 s each on 16 vCPUs (AMD EPYC).", "r²SCAN single point in our DFT code (138 atoms): 1,389 s on 60 vCPUs (AMD EPYC).", "r²SCAN single point in our DFT code (152 atoms): 870 s on 60 vCPUs (AMD EPYC).", "r²SCAN relaxation of the bulk contact, strained and unstrained, in our DFT code, 2 runs (9 atoms): 441 to 700 s each on 4 vCPUs (Intel Xeon)."]}